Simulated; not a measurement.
{"formula": "C10H18N2O3", "space_group": "P2_1", "property": "spin–orbit splittings at the band edges", "method": {"name": "r²SCAN with spin–orbit coupling", "program": "dft", "known_error": "In our tests on 11 semiconductors with no atom heavier than tellurium, r²SCAN's split-off energies were typically 5% under the measured ones (in Carrier and Wei, arXiv:cond-mat/0403409), while its gaps are usually too narrow, and its spin splittings have had only one test against measurement (Sakano et al., arXiv:1205.3005)."}, "notes": ["The bands, and so the gap, were made self-consistent with spin–orbit coupling, with no atom moved.", "Coordinates of k are in the reciprocal axes of the conventional cell.", "The remaining notes are on the crystal's structure and ground state.", "In a crystal of molecules, the gap in r²SCAN+rVV10 was typically 35 to 45% narrower than by G₀W₀ in our tests."], "structure": {"cell": {"a": 6.22, "b": 10.419, "c": 8.664, "beta": 107.39}, "sites": [["C", "2a", 0.0019, 0.001, 0.0075], ["C", "2a", 0.0141, 0.3962, 0.4865], ["C", "2a", 0.0349, 0, 0.1894], ["C", "2a", 0.168, 0.8937, 0.4297], ["C", "2a", 0.1698, 0.402, 0.0809], ["C", "2a", 0.2437, 0.0697, 0.2908], ["C", "2a", 0.3409, 0.7908, 0.4993], ["C", "2a", 0.4018, 0.1673, 0.8123], ["C", "2a", 0.4453, 0.0383, 0.2313], ["C", "2a", 0.4812, 0.1524, 0.9922], ["H", "2a", 0.0605, 0.9219, 0.6405], ["H", "2a", 0.0609, 0.5975, 0.0328], ["H", "2a", 0.1159, 0.5418, 0.7898], ["H", "2a", 0.1029, 0.3053, 0.049], ["H", "2a", 0.0911, 0.3013, 0.493], ["H", "2a", 0.1439, 0.4663, 0.5427], ["H", "2a", 0.2103, 0.4142, 0.2115], ["H", "2a", 0.2191, 0.1733, 0.2944], ["H", "2a", 0.2662, 0.6963, 0.4643], ["H", "2a", 0.2434, 0.2212, 0.7776], ["H", "2a", 0.2595, 0.8886, 0.9738], ["H", "2a", 0.325, 0.4103, 0.0476], ["H", "2a", 0.3948, 0.7978, 0.631], ["H", "2a", 0.3706, 0.0762, 0.7484], ["H", "2a", 0.4113, 0.5986, 0.7102], ["H", "2a", 0.4869, 0.8012, 0.4556], ["H", "2a", 0.4913, 0.9375, 0.2561], ["H", "2a", 0.5299, 0.2214, 0.7779], ["O", "2a", 0.076, 0.8743, 0.259], ["O", "2a", 0.2747, 0.0186, 0.4482], ["O", "2a", 0.3705, 0.7222, 0.9205], ["N", "2a", 0.209, 0.9827, 0.9621], ["N", "2a", 0.3854, 0.0585, 0.058]], "relaxed_in": "r²SCAN+rVV10", "starting_structure": "a measured one from the Crystallography Open Database"}, "values": {"r²SCAN_gap_without_the_coupling_eV": 5.23, "r²SCAN_gap_with_the_coupling_eV": 5.23, "valence_top_at": "near k = (0.46, 0, −0.46)", "conduction_bottom_at": "zone-boundary point k = (0.5, 0, 0)", "valence_spin_splitting_meV": 1, "valence_spin_splitting_coefficient_α_eV_Å": "under 0.05", "conduction_spin_splitting_meV": 0, "conduction_spin_splitting_coefficient_α_eV_Å": "under 0.05"}, "ground_state": {"method": "r²SCAN+rVV10", "program": "dft", "energy_above_hull_meV_per_atom": 174, "magnetic_order": "none"}, "notes_on_the_results": {"notes": ["Without the coupling, neither edge is a threefold level that lies clear of the other bands, so no split-off energy is given.", "Spins at the valence edge: the band's two branches lie within 1 meV of each other. Near the zone-boundary point k = (0.5, 0, −0.5) they have no splitting that is linear in k, or one with a coefficient under 0.05 eV Å. The fit gives about 0.006, which is too small to be resolved here.", "Spins at the conduction edge: the band's two branches lie within 1 meV of each other. Near the zone-boundary point k = (0.5, 0, 0) they have no splitting that is linear in k, or one with a coefficient under 0.05 eV Å.", "The remaining notes are on the crystal's structure and ground state.", "Its volume ends 6% smaller than in the measured structure from which it began. The calculation leaves out thermal and zero-point expansion."]}, "run_times": {"this_property": ["r²SCAN single point, 2 runs (66 atoms): 12 s (72 k-points) and 18 s (20 k-points) on 16 vCPUs.", "r²SCAN single point with band energies, 3 runs (66 atoms, 20 k-points): from 16 s (bands at 11 k-points) to 64 s (bands at 59 k-points) on 16 vCPUs (Intel Xeon), summing to 2.0 min.", "r²SCAN+SOC single point with band energies (66 atoms, 20 k-points, with a search for the band edges over many further k-points): 3.0 min on 16 vCPUs (Intel Xeon).", "Together these used 87 vCPU-minutes."]}}